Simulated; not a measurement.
{"formula": "NbMn2", "space_group": "Fd-3m", "property": "electric field gradients and quadrupole couplings", "method": {"name": "r²SCAN", "program": "dft", "known_error": "In our tests on 74 crystals, none a known magnet or with a U, 83 quadrupole couplings lay typically 10% from the measured ones, but small ones can be far off, and in four salts with nearly degenerate d orbitals Fe's Mössbauer splittings were mostly 1.6 to 3 times too large."}, "notes": ["The gradients are for atoms at rest. Vzz is the tensor's principal value of largest size. A coupling is the size of eQVzz/h, for the isotope's tabulated quadrupole moment Q (Stone, IAEA, INDC(NDS)-0833, 2021).", "The gradients are those of the magnetic state, whose order, uneven filling of the orbitals or slight distortion can give a site a gradient or an asymmetry that the structure's symmetry forbids. Where it makes a site's atoms differ, the largest is given. An NQR line leaves out the hyperfine field of that order, which would split it.", "The remaining notes are on the crystal's structure and ground state.", "r²SCAN can give a metal moments that are too large, or that the real one lacks, and can choose the wrong order."], "caution": "Some of these results are doubtful; see the notes after them.", "values": {"sites": {"Nb": {"Vzz_1e21_V_per_m2": 1.13, "asymmetry": 0.39, "isotope": "93Nb", "quadrupole_coupling_size_MHz": 8.78, "highest_NQR_line_MHz": 1.45}, "Mn": {"Vzz_1e21_V_per_m2": 0.2, "asymmetry": 0.73, "Vzz_axis": "towards a neighbouring Mn", "isotope": "55Mn", "quadrupole_coupling_size_MHz": 1.61, "highest_NQR_line_MHz": 0.445}}}, "structure": {"origin_choice": 2, "cell": {"a": 7.064}, "sites": [["Nb", "8a", 0.125, 0.125, 0.125], ["Mn", "16d", 0.5, 0.5, 0.5]], "relaxed_in": "r²SCAN", "starting_structure": "a calculated one from the Open Quantum Materials Database"}, "ground_state": {"method": "r²SCAN", "program": "dft", "energy_above_hull_meV_per_atom": 55, "magnetic_order": "antiferromagnetic"}, "notes_on_the_results": {"notes": ["By Löwdin's projections, Mn's d orbitals hold 5.69 electrons, and dxy + dx²−y² − (dxz + dyz)/2 − dz² is +0.02, with z along the axis of Vzz. These counts move charge from anions to cations, so they compare only between sites with like neighbours, and to about 0.03 electron. A positive imbalance makes Vzz more positive, but uneven p orbitals, which aren't counted, often outweigh it.", "At Nb, a coarser mesh of k-points may change the gradient by up to a quarter, or by 0.04 × 10²¹ V/m² where it is small.", "The remaining notes are on the crystal's structure and ground state.", "The crystal lies 55 meV per atom above another structure of this formula, one from the Materials Project in space group P6_3/mmc.", "In its magnetic order, a distortion shifts atoms by up to 0.05 Å, which is averaged out in the structure that is given."]}, "run_times": {"this_property": ["r²SCAN single point with electric field gradients, 2 runs (12 atoms, spin-polarised): 24 s (490 k-points) and 39 s (1,134 k-points) on 16 vCPUs (AMD EPYC).", "r²SCAN single point (12 atoms, 500 k-points, spin-polarised): 26 s on 16 vCPUs (AMD EPYC).", "Together these used 24 vCPU-minutes."]}}